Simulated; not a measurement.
{"formula": "NbRh3Zn2", "space_group": "P4/mmm", "property": "Bader charges", "method": {"name": "r²SCAN, with Bader's analysis of the density", "program": "our DFT code", "known_error": "In our tests on over 100 crystals, our DFT code's and VASP's mean charges of an element differed by 0.01 e in the median, and by about 0.3 e at most, in perchlorates, where our DFT code's match a calculation with all the electrons."}, "notes": ["Sites are numbered by element in the order of the structure's list, and are given only where an element's atoms differ by 0.05 e or more.", "A Bader charge is not an oxidation state: in a salt it's usually smaller, and in an alloy it also counts how the atoms share the space.", "Our own script averages the atoms' charges, and gives any maximum of the density on a bond between two like atoms of a non-metal or metalloid to those atoms.", "Electrons between the atoms, as in an electride, count as an atom's unless the density has a maximum there."], "values": {"mean_charges_e": {"Nb": 1.42, "Rh": -0.74, "Zn": 0.39}, "charges_of_unlike_sites_e": {"Rh1": -0.52, "Rh2": -0.84}, "mean_basin_volumes_Å3": {"Nb": 12.2, "Rh": 17.1, "Zn": 11.2}}, "structure": {"cell": {"a": 3.136, "c": 8.741}, "sites": [["Nb", "1a", 0, 0, 0], ["Rh", "1d", 0.5, 0.5, 0.5], ["Rh", "2h", 0.5, 0.5, 0.1692], ["Zn", "2g", 0, 0, 0.3441]], "relaxed_in": "r²SCAN", "starting_structure": "a calculated one from the Alexandria database"}, "ground_state": {"method": "r²SCAN", "program": "our DFT code", "energy_above_hull_meV_per_atom": 89, "magnetic_order": "none"}, "run_times": {"this_property": ["Our DFT code, r²SCAN single point with Bader charges (6 atoms, 968 k-points): 29 s on 4 vCPUs (Intel Xeon)."]}}